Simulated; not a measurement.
{"formula": "La2Ti2SiO9", "space_group": "C2/m", "property": "point defect", "of": {"defect": "P on Si's site"}, "method": {"name": "r²SCAN supercell at one k-point, searched from several starting structures in PBEsol, corrected for its size, and set against HSE06's band edges", "program": "VASP 6.6.1, with our DFT code for the band edges and the permittivity, and pydefect 0.10.1 for the correction"}, "notes": ["Charges from +1 to −1 were calculated, in a supercell of 84 atoms whose images lie 9.6 Å apart. There, at one mean-value k-point, away from Γ, VASP relaxed eleven defect structures with PBEsol, and then, with r²SCAN, the best at each charge that the defect held. A relaxation stops, often at its first step in the second functional, once it is predicted to gain under 4 meV more in the first or 8 meV in the second, and that gain is counted. One that runs out of steps may have up to 50 meV left. The size correction (after Kumagai and Oba) uses a static permittivity of 26 to 40 by axis.", "Only the nearest neighbours are listed, so longer bonds may be left out. In such a compound of Ti, HSE06's gap may be too wide as well as too narrow, and the levels' depths err with it. The edges' error also passes into the formation energies of charged states, and of those with a shallow or localised carrier.", "The remaining notes are on the crystal's structure and ground state.", "In a wide-gap oxide of Ti, V, Nb, Ta, Mo or W, the gap in r²SCAN is typically 0 to 15% below the measured edge of absorption, by our tests."], "caution": "Some of these results are doubtful; see the notes after them.", "structure": {"cell": {"a": 17.025, "b": 5.744, "c": 7.66, "beta": 111.09}, "sites": [["La", "4i", 0.1057, 0, 0.6947], ["La", "4i", 0.2114, 0, 0.3042], ["Ti", "4g", 0, 0.2412, 0], ["Ti", "4i", 0.4187, 0, 0.5523], ["Si", "4i", 0.3382, 0, 0.0208], ["O", "4h", 0, 0.2783, 0.5], ["O", "4i", 0.0242, 0, 0.1779], ["O", "4i", 0.2451, 0, 0.8695], ["O", "4i", 0.3463, 0, 0.2368], ["O", "4i", 0.4726, 0, 0.814], ["O", "8j", 0.1169, 0.2576, 0.0126], ["O", "8j", 0.1605, 0.2604, 0.4819]], "relaxed_in": "r²SCAN", "starting_structure": "a measured one from the Crystallography Open Database"}, "values": {"host_band_gap_eV": 4.25, "stable_charges": [1], "further_charges_may_be_stable": true, "transition_levels": [], "formation_energy_with_fermi_level_at_valence_band_top_eV": {"+1": -3.45}, "formation_energy_with_fermi_level_in_mid_gap_eV": -1.32, "growth_for_these_energies": {"favours_the_defect": "most", "chemical_potentials_from_elements_at_0_K_eV": {"P": -0.24, "Si": -1.65}, "in_equilibrium_with": ["solid La₂Ti₄O₁₁ (structure by analogy)", "solid TiP from the Materials Project", "solid LaPO₄ from the Materials Project", "solid La₂Ti₂O₇ from the Materials Project"]}}, "ground_state": {"method": "r²SCAN", "program": "our DFT code", "energy_above_hull_meV_per_atom": 0, "magnetic_order": "none"}, "notes_on_the_results": {"notes": ["Aligned by the mean electrostatic potential, HSE06's valence-band top lies 0.67 eV below r²SCAN's, and its conduction-band bottom 0.51 eV above r²SCAN's, whose gap is 3.07 eV with the supercell's settings. Unless it is said below, a deep level stays put while those edges move, so its depth changes by that edge's shift.", "It isn't known whether the defect can turn negative.", "At a charge of +1, it has 4 O at 1.51 to 1.56 Å, where Si had 4 O at 1.59 to 1.65 Å. At a charge of 0 the defect has the localised electron. It is shared by two Ti, which close from 2.78 to 2.65 Å and hold 44% and 36% of its orbital.", "The following capture's numbers are only for information, and aren't settled, since the energy of one of its two charges isn't. At a charge of 0 the defect can capture a hole from the valence-band top, which frees 3.53 eV. The atoms then move, by 1.5 amu^½ Å in mass-weighted distance, and give 0.87 eV to phonons, so the emission peaks at 2.66 eV. Of that relaxation, 0.33 eV is the correction for the cell's size, mostly for the ions' polarisation beyond it. The motion and its forces are only those within the cell. By the forces that set off that motion, the phonons' mean energy is 76 meV, and so the Huang–Rhys factor is 11. That makes the band 0.60 eV wide at half its height in the cold, and 0.64 eV at 300 K. The two states' parabolas cross 2.0 eV up, which is the classical barrier to capture without light. Any error in HSE06's gap passes into these energies.", "An electron traps itself beside it by 0.72 eV, and in the perfect crystal by 0.62 eV, so the defect hardly binds it, and the energy and levels at a charge of 0 aren't counted.", "These numbers aren't settled, and are only for information. With the Fermi level at the valence-band top, the formation energy came out at 0.08 eV at a charge of 0 and 6.30 eV at −1. A localised carrier's energy is from an orbital of the distorted cell without it, and moves with its band edge from r²SCAN to HSE06. Counted from the valence-band top, the runs put the level (+1/0) at 3.53 eV.", "O₂ is taken as no richer than at 1000 K and 1 bar, and all else is at 0 K. With the Fermi level less than 3.45 eV above the valence-band top its energy is below zero, so it would form until it had pushed the Fermi level back."], "on_the_method": {"known_error": "Twenty donors' levels were 0.15 eV from measured ones on average, but the seven deeper than 0.1 eV were 0.4 off and the worst 1.4; formation energies were 0.5 eV off for Schottky and Frenkel pairs, nearly all in halides, and a like calculation of neutral oxygen vacancies was 0.8 eV off."}}, "run_times": {"this_property": ["Our DFT code, r²SCAN single point (28 atoms, 36 k-points): 7 s on 16 vCPUs (AMD EPYC).", "Our DFT code, HSE06 single point with band energies (28 atoms, 16 k-points, bands at 2 k-points): 2.2 min on 16 vCPUs (AMD EPYC).", "Our DFT code, r²SCAN single point with band energies (28 atoms, 60 k-points, bands at 4 k-points): 20 s on 4 vCPUs (AMD EPYC 9R45).", "Our DFT code, r²SCAN DFPT Γ-point phonons, permittivity and Born charges with their ground state (28 atoms, 36 k-points, further k-points of its own for the field's response): 93 s on 16 vCPUs (AMD EPYC).", "pydefect, finite-size charge corrections, 14 runs: 2 to 3 s each on 4 vCPUs (Intel Xeon), summing to 33 s.", "Its runs, timed or not, include those on the perfect crystal, and any on an element, but not those behind its hull of competing phases."]}}